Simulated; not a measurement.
{"formula": "MgHg2Se3", "space_group": "Imm2", "property": "Pockels effect", "method": {"name": "r²SCAN perturbation theory for χ⁽²⁾, the Raman tensors and the Born charges, and r²SCAN+rVV10 finite displacements for the vibrations at Γ, in a clamped cell at 0 K and at low optical frequency", "program": "The DFT code, with our own scripts for combining those by Veithen, Gonze and Ghosez's formula", "known_error": "The error of these figures isn't known, since our tests against measurement counted no such run."}, "notes": ["The values leave out spin–orbit coupling."], "caution": "Some of these results are doubtful; see the notes after them.", "values": {"largest_r_pm_per_V": null, "largest_n3r_pm_per_V": null, "largest_n3r_over_the_permittivity_along_the_field_pm_per_V": null}, "structure": {"cell": {"a": 4.314, "b": 12.865, "c": 6.041}, "sites": [["Mg", "2a", 0, 0, 0], ["Hg", "4d", 0, 0.3343, 0.0058], ["Se", "2b", 0, 0.5, 0.2712], ["Se", "4d", 0, 0.1619, 0.2479]], "relaxed_in": "r²SCAN+rVV10", "starting_structure": "a calculated one from the Alexandria database"}, "ground_state": {"method": "r²SCAN+rVV10", "program": "dft", "energy_above_hull_meV_per_atom": 36, "magnetic_order": "none"}, "notes_on_the_results": {"notes": ["This run failed a check, so its figures are only in these notes, as calculated, and aren't given as values. In r²SCAN+rVV10 the least direct gap is only 0.49 eV, under our limit of 0.7 eV, below which a response of third order depends strongly on the gap, and may not be converged.", "The electrons' response keeps r²SCAN's own gap, which is about 0.5 eV on its k-mesh, though a mesh can miss the band edges. The cell is clamped, as above its acoustic resonances, so the part that a piezoelectric strain adds is left out.", "r in pm/V, with its electrons' and its ions' parts in brackets, and x, y and z along a, b and c: r₅₁ = +12.4 (+4.94, +7.42), r₄₂ = −10.4 (−6.06, −4.37), r₁₃ = +10.1 (+4.47, +5.58), r₂₃ = −9.12 (−5.97, −3.15), r₃₃ = −0.85 (−0.75, −0.10), and symmetry gives the rest.", "The largest coefficient for any polarisation of the light and direction of the field is 13.4 pm/V, for light polarised at θ = 51° from z and φ = 0° from x, and a field at θ = 65° from z and φ = 0° from x. The clamped permittivity along that field is 17.2.", "Of that coefficient, taken as positive, the electrons give +5.39 pm/V and the ions +7.99. The ions' largest part comes from the vibration at 41 cm⁻¹ (+6.81 pm/V, with its kinetic energy 60% on Se, 20% on Hg and 20% on Mg).", "The electrons' refractive index n at low frequency is 2.951 for light polarised along a, 2.828 along b and 2.807 along c. A field E changes the refractive index n by −n³rE/2.", "The product n³r reaches 325 pm/V, for about the same light and field as r.", "The ratio of n³r to the clamped permittivity along the field reaches 19.4 pm/V, for light polarised at θ = 58° from z and φ = 0° from x, and a field at θ = 47° from z and φ = 0° from x. There n is 2.909, the clamped permittivity is 16.4, and r is 12.9 pm/V, of which the electrons give +5.30 pm/V and the ions +7.60. The ions' largest parts come from the vibrations at 41 cm⁻¹ (+5.05 pm/V, with its kinetic energy 60% on Se, 20% on Hg and 20% on Mg) and 37 cm⁻¹ (+1.59 pm/V, with 80% on Hg and 17% on Se).", "The remaining notes are on the crystal's structure and ground state.", "In r²SCAN+rVV10, a gap as narrow as this crystal's is often half the real one, or less."]}, "run_times": {"this_property": ["r²SCAN DFPT Raman tensors and χ⁽²⁾ with their ground state (6 atoms, 72 k-points, 576-point k-mesh for the density and further k-points of its own for the field's response): 9.1 min on 16 vCPUs (AMD EPYC).", "r²SCAN+rVV10 finite-difference Γ-point phonons with their ground state (6 atoms, 240 k-points): 81 s on 16 vCPUs (Intel Xeon).", "r²SCAN DFPT permittivity and Born charges with their ground state (6 atoms, 240 k-points, further k-points of its own for the field's response): 74 s on 16 vCPUs (Intel Xeon).", "Together these used 3.1 vCPU-hours."]}}